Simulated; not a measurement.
{"formula": "MgGa2GeN4", "space_group": "I-42m", "property": "point defect", "of": {"defect": "Ga on Ge's site"}, "method": {"name": "HSE06 supercell at one k-point, with the atoms held where r²SCAN left them after a search in PBEsol, and corrected for its size", "program": "VASP 6.6.1, with our DFT code for the band gap and the permittivities, and pydefect 0.10.1 for the correction", "known_error": "This sort of defect wasn't checked systematically, but donors' levels deeper than 0.1 eV were 0.3 eV from measured ones on average, and anion vacancies' 0.5 eV; it binds localised holes less deeply than our study in r²SCAN, by up to 2 eV in the widest gaps."}, "notes": ["Charges from +1 to −1 were calculated, in a supercell of 80 atoms whose images lie 9.9 Å apart. There, at one mean-value k-point, away from Γ, VASP relaxed ten defect structures with PBEsol, and then, with r²SCAN, the best at each charge that the defect held. A relaxation stops, often at its first step in the second functional, once it is predicted to gain under 4 meV more in the first or 8 meV in the second, and that gain is counted. One that runs out of steps may have up to 50 meV left. The size correction (after Kumagai and Oba) uses a static permittivity of 9.1 to 9.7 by axis.", "Only the nearest neighbours are listed, so longer bonds may be left out.", "The remaining notes are on the crystal's structure and ground state.", "The gap in r²SCAN is typically 20 to 30% too narrow, by our tests."], "caution": "Some of these results are doubtful; see the notes after them.", "values": {"host_band_gap_eV": 3.43, "stable_charges": [0, -1], "further_charges_may_be_stable": true, "transition_levels": [{"charges": "0/-1", "above_valence_band_eV": 0.61, "below_conduction_band_eV": 2.82}]}, "structure": {"cell": {"a": 4.574, "c": 8.815}, "sites": [["Mg", "2a", 0, 0, 0], ["Ga", "4d", 0, 0.5, 0.25], ["Ge", "2b", 0, 0, 0.5], ["N", "8i", 0.2319, 0.2319, 0.3742]], "relaxed_in": "r²SCAN", "starting_structure": "a calculated one from the Alexandria database"}, "ground_state": {"method": "r²SCAN", "program": "our DFT code", "energy_above_hull_meV_per_atom": 24, "magnetic_order": "none"}, "notes_on_the_results": {"notes": ["VASP then ran HSE06 on two of the defect's structures and on the perfect cell, with the atoms held. Those are the states that were stable in r²SCAN or might become so, and the hybrid hasn't tested any other charge. The valence-band top is the perfect cell's highest level, moved by r²SCAN's step from its k-point to the true top, and the gap of 3.4 eV is HSE06's by our DFT code.", "As the Fermi level rises through the gap, the defect's charge goes from 0 to −1. (0/−1) lies 0.61 eV above the valence-band top and 2.82 eV below the conduction-band bottom. No positive state was found to be stable in the gap (but no starting structure put a second hole into the first one's distortion).", "Counting from the valence-band top, the study from r²SCAN's energies, in the same gap, has (0/−1) at 0.82 eV. That study's energy at a charge of 0 isn't plain r²SCAN's, whose self-interaction tends to spread a carrier. The trapped hole's energy is taken from its orbital, as calculated in the same structure without that carrier.", "At a charge of −1, it has 4 N at 1.94 Å, where Ge had 4 N at 1.87 Å. At a charge of 0, with one unpaired electron and 72% of the atoms' spin on two N, it has 4 N at 1.90 to 1.95 Å, where Ge had 4 N at 1.87 Å.", "With self-interaction taken out, the study in r²SCAN traps a hole 0.82 eV from the valence-band top, at a charge of 0. Methods can differ by half an eV or more on such a carrier, even on one structure.", "HSE06 often makes so wide a gap too narrow, by a few tenths of an eV or, in the widest, by over 2 eV, so levels may lie further from one edge or both than is given, and one just inside the true gap may be missed."]}, "run_times": {"this_property": ["Our DFT code, r²SCAN single point (8 atoms, 5×5×5 k-mesh): 6 s on 4 vCPUs (AMD EPYC).", "Our DFT code, HSE06 single point with band energies (8 atoms, 5×5×5 k-mesh, bands at 1 k-point): 22 s on 16 vCPUs (AMD EPYC).", "Our DFT code, r²SCAN single point with band energies (8 atoms, 245 k-points, bands at 4 k-points): 7 s on 4 vCPUs (AMD EPYC).", "Our DFT code, r²SCAN DFPT Γ-point phonons, permittivity and Born charges with their ground state (8 atoms, 147 k-points, further k-points of its own for the field's response): 18 s on 16 vCPUs (AMD EPYC).", "pydefect, finite-size charge corrections, 14 runs: 2 to 4 s each on 4 vCPUs (AMD EPYC), summing to 36 s.", "Its runs, timed or not, include those on the perfect crystal, and the semilocal search for the defect's structures."]}}